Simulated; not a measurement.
{"formula": "Cu2CdSiSe4", "space_group": "Pmn2_1", "property": "point defect", "of": {"defect": "Li on Cd's site"}, "method": {"name": "r²SCAN supercell at one k-point, searched from several starting structures in PBEsol, corrected for its size, and set against HSE06's band edges", "program": "VASP 6.6.1, with our DFT code for the band edges and the permittivity, and pydefect 0.10.1 for the correction", "known_error": "Twenty-four acceptors' levels were 0.26 eV from measured ones on average, and mostly too deep; formation energies were 0.5 eV off for Schottky and Frenkel pairs, nearly all in halides, and a like calculation of neutral oxygen vacancies was 0.8 eV off."}, "notes": ["Charges from +1 to −1 were calculated, in a supercell of 48 atoms whose images lie 9.5 Å apart. There, at one mean-value k-point, away from Γ, VASP relaxed six defect structures with PBEsol, and then, with r²SCAN, the best at each charge that the defect held. A relaxation stops, often at its first step in the second functional, once it is predicted to gain under 4 meV more in the first or 8 meV in the second, and that gain is counted. One that runs out of steps may have up to 50 meV left. The size correction (after Kumagai and Oba) uses a static permittivity of 10.0 to 11.0 by axis.", "Only the nearest neighbours are listed, so longer bonds may be left out.", "The remaining notes are on the crystal's structure and ground state.", "r²SCAN puts Cu's and Ag's filled d levels too high, so such a compound's gap is typically 0.6 to 1.1 eV too narrow, and can close."], "values": {"host_band_gap_eV": 1.57, "stable_charges": [0, -1], "transition_levels": [{"charges": "0/-1", "above_valence_band_eV": 0.07, "below_conduction_band_eV": 1.5, "kind": "shallow acceptor"}], "formation_energy_with_fermi_level_at_valence_band_top_eV": {"0": 0.71, "-1": 0.78}, "formation_energy_with_fermi_level_in_mid_gap_eV": 0.0, "growth_for_these_energies": {"favours_the_defect": "most", "chemical_potentials_from_elements_at_0_K_eV": {"Li": -2.07, "Cd": -0.98}, "in_equilibrium_with": ["solid Cu₃SiSe₄ from OQMD", "solid Li₂CdSiSe₄ from Alexandria"]}}, "structure": {"cell": {"a": 8.016, "b": 6.809, "c": 6.569}, "sites": [["Cu", "4b", 0.2521, 0.1755, 0], ["Cd", "2a", 0, 0.6514, 0.0052], ["Si", "2a", 0, 0.3218, 0.5073], ["Se", "2a", 0, 0.2924, 0.1576], ["Se", "2a", 0, 0.6474, 0.6003], ["Se", "4b", 0.2277, 0.1572, 0.635]], "relaxed_in": "r²SCAN", "starting_structure": "a calculated one from the Materials Project"}, "ground_state": {"method": "r²SCAN", "program": "our DFT code", "energy_above_hull_meV_per_atom": 0, "magnetic_order": "none"}, "notes_on_the_results": {"notes": ["Aligned by the mean electrostatic potential, HSE06's valence-band top lies 0.62 eV below r²SCAN's, and its conduction-band bottom 0.15 eV above r²SCAN's, whose gap is 0.80 eV with the supercell's settings. Unless it is said below, a deep level stays put while those edges move, so its depth changes by that edge's shift.", "The level (0/−1) is shallow: no deeper state of its hole was found by a search that began in PBEsol, and a hydrogen-like model with a calculated band mass of 0.56 free-electron masses binds it by roughly 0.068 eV.", "At a charge of −1, it has 4 Se at 2.54 to 2.61 Å, where Cd had 4 Se at 2.64 to 2.68 Å.", "With the Fermi level less than 0.79 eV below the conduction-band bottom its energy is below zero, so it would form until it had pushed the Fermi level back."]}, "run_times": {"this_property": ["Our DFT code, r²SCAN single point (16 atoms, 36 k-points): 22 s on 4 vCPUs (AMD EPYC).", "Our DFT code, HSE06 single point with band energies (16 atoms, 54 k-points, bands at 1 k-point): 3.5 min on 16 vCPUs (AMD EPYC).", "Our DFT code, r²SCAN single point with band energies (16 atoms, 54 k-points, bands at 4 k-points): 33 s on 4 vCPUs (AMD EPYC).", "Our DFT code, r²SCAN DFPT Γ-point phonons, permittivity and Born charges with their ground state (16 atoms, 120 k-points, further k-points of its own for the field's response): 5.0 min on 16 vCPUs (AMD EPYC).", "pydefect, finite-size charge corrections, 5 runs: 2 s each on 4 vCPUs (AMD EPYC), summing to 10 s.", "Its runs, timed or not, include those on the perfect crystal, and any on an element, but not those behind its hull of competing phases."]}}